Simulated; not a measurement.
{"guest": "As", "face": "W(110)", "about": "As in place of W, from the face inwards. That bears on whether it gathers at the face of a growing film of W, or is buried in it.", "method": "Plane-wave PAW DFT in VASP 6.6.1, with its usual datasets at 450 eV. rev-vdW-DF2 made the structures, from the proposals of the learned potential PET-MAD. RPBE, BEEF-vdW and r²SCAN+rVV10 are single points on those, with all lengths scaled to each one's own lattice. The face is an ideal one, in a small cell with no other defect, and energies are electronic unless they say otherwise. The slab is W48, 11.1 Å thick with its lowest 16 atoms held, in a cell of 0.57 nm² by 24.7 Å. Its k-mesh is 3×3 for structures and 5×5 for energies, which are extrapolated from a Gaussian smearing of 0.2 eV, and have a dipole correction. The slab's runs have no spin, and each state was tested for a magnet from one start in rev-vdW-DF2. Against rev-vdW-DF2's, lengths are +0.8% in RPBE, +0.5% in BEEF-vdW, -0.1% in r²SCAN+rVV10. The guest is counted from AsH3 less 3/2 H2, in the gas, and the atom that it replaces from solid W.", "search": "One W atom was replaced in each of 3 of its planes. At each site, PET-MAD relaxed 32 starts up to 1.5 Å off the site, and DFT the lowest one or two that stayed within 2.4 Å of it and left the other atoms on theirs. Any structure in which whole planes of the film had slid was set aside, even if lower, since these values are for the unfaulted film. The guest may be lower between the atoms, on top of the face, or where a neighbour has filled the site, none of which is sought here, and nor is any barrier.", "known_errors": ["Our check against measurements, mostly quoted ones, had only lone atoms in pure metals, with no halogen and only two on a lattice site. It added the interstitials' zero-point energies. For the deepest H's energy against the enthalpy of solution in the bulk, in 14 cases (H), rev-vdW-DF2 was off by a mean 0.11 eV (24% of their mean size), and by 21% in the changes between them, which met our mark. The first figure is 42% in RPBE, 52% in BEEF-vdW and 23% in r²SCAN+rVV10. For the face's state against the deepest, beside the enthalpy of segregation, in 15 cases (C, S, Si and H), rev-vdW-DF2 was off by a mean 0.29 eV (23% of their mean size), and by 56% in the changes between them, which missed our mark. The first figure is 25% in RPBE, 25% in BEEF-vdW and 30% in r²SCAN+rVV10. Those on a lattice site were off by 0.70 eV (50%) and 0.75 eV (79%), against measurements that we had marked beforehand as weak.", "In random samples, the differences between a case's states and tops moved by a mean 0.01 eV (1% of their mean size) and at most 0.10 eV, in 174 cases, with two more k-points each way in rev-vdW-DF2. Lone atoms' formation energies then moved by a mean 0.01 eV (1% of their mean size) and at most 0.14 eV, in 171 cases. The Bader charges' grid wasn't tested.", "Our DFT code, a second code with its own datasets, differed on the energies between states and tops by a mean 0.02 eV (1% of their mean size) and at most 0.14 eV, in 122 cases, and in r²SCAN+rVV10 by a mean 0.02 eV (1% of their mean size) and at most 0.15 eV, in 122 cases. It didn't repeat the formation energies.", "On lattice sites, a larger slab moved those differences in rev-vdW-DF2 by a mean 0.11 eV (13% of their mean size) and at most 0.53 eV, in 18 cases, and the formation energies by a mean 0.09 eV (5% of their mean size) and at most 0.59 eV, in 20 cases.", "Between the atoms, a larger slab moved those differences in rev-vdW-DF2 by a mean 0.08 eV (4% of their mean size) and at most 0.37 eV, in 9 cases, and the formation energies by a mean 0.05 eV (4% of their mean size) and at most 0.20 eV, in 9 cases.", "With three times the starts, on the same potential, 1 of 119 states and 1 of 15 tops were new or over 0.05 eV lower."], "sites": [{"site_under_the_outermost_atoms_Å": 0.0, "the_guest_lies": "in the site", "formation_energy_eV": {"rev-vdW-DF2": -2.05, "RPBE": -1.48, "BEEF-vdW": -1.88, "r²SCAN+rVV10": -1.95, "range": "0.57 eV, 31% of their mean size", "signs": "agree"}, "energy_over_that_at_4.4_Å_eV": {"rev-vdW-DF2": -2.84, "RPBE": -2.84, "BEEF-vdW": -2.92, "r²SCAN+rVV10": -3.13, "range": "0.29 eV, 10% of their mean size", "signs": "agree"}, "in_rev-vdW-DF2": {"move_off_the_site_Å": 0.28, "height_over_the_clean_face's_outermost_atoms_Å": 0.28, "nearest_neighbours_Å": {"W": [2.77, 2.77, 2.77, 2.77, 2.92, 2.92, 3.21, 3.21, 3.32, 3.32]}, "bader_charge_e": -0.61, "largest_move_of_a_film_atom_Å": 0.04, "it_and_its_neighbours_Å": "As 0.00 0.00 0.28; W -2.59 -0.95 -0.03; W 0.03 2.75 -0.03; W -0.03 -2.75 -0.03; W 2.59 0.95 -0.03; W -1.29 0.92 -2.17; W 1.30 -0.92 -2.17; W -2.61 1.85 0.01; W 2.61 -1.85 0.01; W -1.29 -1.82 -2.18; W 1.29 1.82 -2.18"}}, {"site_under_the_outermost_atoms_Å": 2.2, "the_guest_lies": "in the site", "formation_energy_eV": {"rev-vdW-DF2": 1.01, "RPBE": 1.57, "BEEF-vdW": 1.24, "r²SCAN+rVV10": 1.38, "range": "0.56 eV, 43% of their mean size", "signs": "agree"}, "energy_over_that_at_4.4_Å_eV": {"rev-vdW-DF2": 0.22, "RPBE": 0.21, "BEEF-vdW": 0.2, "r²SCAN+rVV10": 0.2, "range": "0.02 eV, 10% of their mean size", "signs": "agree"}, "in_rev-vdW-DF2": {"move_off_the_site_Å": 0.0, "height_over_the_clean_face's_outermost_atoms_Å": -2.17, "nearest_neighbours_Å": {"W": [2.7, 2.7, 2.77, 2.77, 2.77, 2.77, 2.77, 2.77, 3.12, 3.13, 3.19, 3.19, 3.2, 3.2]}, "bader_charge_e": -0.52, "largest_move_of_a_film_atom_Å": 0.06, "it_and_its_neighbours_Å": "As 0.00 0.00 -2.17; W 1.34 -0.95 -0.03; W -1.34 0.95 -0.03; W 1.30 -0.92 -4.43; W -1.30 0.92 -4.43; W 2.61 0.93 -2.17; W -0.01 -2.77 -2.17; W 0.01 2.77 -2.17; W -2.61 -0.93 -2.17; W 1.32 1.86 -0.03; W -1.32 -1.86 -0.03; W 1.30 1.84 -4.43; W -1.30 -1.84 -4.43; W 2.61 -1.85 -2.17; W -2.61 1.85 -2.17"}}, {"site_under_the_outermost_atoms_Å": 4.4, "the_guest_lies": "in the site", "formation_energy_eV": {"rev-vdW-DF2": 0.79, "RPBE": 1.36, "BEEF-vdW": 1.03, "r²SCAN+rVV10": 1.18, "range": "0.57 eV, 52% of their mean size", "signs": "agree"}, "in_rev-vdW-DF2": {"move_off_the_site_Å": 0.09, "height_over_the_clean_face's_outermost_atoms_Å": -4.51, "nearest_neighbours_Å": {"W": [2.7, 2.7, 2.75, 2.75, 2.75, 2.75, 2.83, 2.83, 3.11, 3.11, 3.21, 3.21, 3.26, 3.26]}, "bader_charge_e": -0.54, "largest_move_of_a_film_atom_Å": 0.04, "it_and_its_neighbours_Å": "As 0.00 0.00 -4.51; W -1.31 0.93 -6.68; W 1.31 -0.93 -6.68; W 0.01 2.75 -4.42; W 2.59 0.92 -4.42; W -2.59 -0.92 -4.42; W -0.01 -2.75 -4.42; W -1.31 0.92 -2.17; W 1.31 -0.92 -2.17; W 1.30 1.84 -6.66; W -1.30 -1.84 -6.66; W -2.62 1.85 -4.42; W 2.62 -1.85 -4.42; W 1.30 1.84 -2.15; W -1.30 -1.84 -2.15"}}], "run_times": ["rev-vdW-DF2 single points on a crystal at several volumes in VASP (1 atoms): 403 s on 16 vCPUs (AMD EPYC).", "RPBE single points on a crystal at several volumes in VASP (1 atoms): 21 s on 16 vCPUs (AMD EPYC).", "BEEF-vdW single points on a crystal at several volumes in VASP (1 atoms): 228 s on 16 vCPUs (Intel Xeon).", "r²SCAN+rVV10 single points on a crystal at several volumes in VASP (1 atoms): 94 s on 16 vCPUs (AMD EPYC).", "a search with the learned potential PET-MAD, 4 runs (48 atoms): 45 to 49 s each on 16 vCPUs (AMD EPYC).", "rev-vdW-DF2 relaxation of a slab in VASP, with the learned potential PET-MAD choosing the steps, 6 runs (48 atoms): 717 to 2,938 s each on 16 vCPUs (AMD EPYC, Intel Xeon).", "rev-vdW-DF2 single point on a slab in VASP, with Bader's charges by critic2, 4 runs (48 atoms): 610 to 1,040 s each on 16 vCPUs (AMD EPYC).", "RPBE, BEEF-vdW and r²SCAN+rVV10 single points on a slab in VASP, 4 runs (48 atoms): 2,260 to 4,443 s each on 16 vCPUs (AMD EPYC, Intel Xeon).", "rev-vdW-DF2 test for spin in VASP, 4 runs (48 atoms): 1,117 to 2,187 s each on 16 vCPUs (AMD EPYC).", "rev-vdW-DF2 relaxation of a molecule, and its single points in four functionals, in VASP, 2 runs (2 to 4 atoms): 132 to 254 s each on 16 vCPUs (AMD EPYC)."]}